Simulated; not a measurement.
{"formula": "Ag2Bi2SeS3", "space_group": "Imm2", "property": "refractive index and optical absorption", "method": {"name": "r²SCAN by independent particles, moved to HSE06's gap, without excitons, local fields, phonons or spin–orbit coupling", "program": "dft", "known_error": "In our test on PbTe, whose gap spin–orbit coupling nearly closes, this method falsely made it a solar cell of 28% efficiency."}, "notes": ["If p, d or f levels of Bi form a band edge, spin–orbit coupling mixes them, which can brighten a weak or forbidden transition, though not one that parity forbids.", "The onsets share the error of HSE06's gap. In our tests on 56 compounds of Tl, Pb or Bi, HSE06 without spin–orbit coupling missed the measured gap by 0.5 eV on average, and was usually too wide.", "Coordinates of k are in the reciprocal axes of the conventional cell.", "The remaining notes are on the crystal's structure and ground state.", "r²SCAN puts Cu's and Ag's filled d levels too high, so such a compound's gap is typically 0.6 to 1.1 eV too narrow, and can close.", "With spin–orbit coupling a gap in r²SCAN is usually too narrow, so it needn't be nearer the real one than the gap without."], "caution": "Some of these results are doubtful; see the notes after them.", "structure": {"cell": {"a": 5.582, "b": 5.706, "c": 11.679}, "sites": [["Ag", "2a", 0, 0, 0], ["Ag", "2b", 0, 0.5, 0.2339], ["Bi", "2a", 0, 0, 0.4938], ["Bi", "2b", 0, 0.5, 0.7462], ["Se", "2a", 0, 0, 0.7532], ["S", "2a", 0, 0, 0.2587], ["S", "2b", 0, 0.5, 0.5105], ["S", "2b", 0, 0.5, 0.9956]], "relaxed_in": "r²SCAN", "starting_structure": "a calculated one from the Materials Project"}, "values": {"refractive_index_at_long_wavelengths": 4.8, "electronic_permittivity": 23.0, "refractive_index_at_589_nm": 3.99, "refractive_index_at_589_nm_by_polarisation": {"along a": 4.13, "along b": 3.81, "along c": 4.41}, "birefringence_at_long_wavelengths": 1.649, "birefringence_at_589_nm": 0.598, "abbe_number": null, "onset_of_direct_absorption_at_1_per_μm_eV": 0.67, "onset_above_band_gap_eV": 0.09, "onset_of_direct_absorption_at_10_per_μm_eV": 0.8, "direct_absorption_at_589_nm_per_μm": 42, "efficiency_of_an_ideal_solar_cell_0.5_μm_thick_by_direct_absorption_percent": 17.5}, "ground_state": {"method": "r²SCAN", "program": "dft", "energy_above_hull_meV_per_atom": 49, "magnetic_order": "none"}, "notes_on_the_results": {"notes": ["Spin–orbit coupling takes much of HSE06's gap, so this spectrum, which lacks it, may be far from the real one.", "Every transition is moved up by 0.28 eV, which makes the least direct gap 0.65 eV, as in HSE06. The band gap in HSE06 is 0.58 eV, and without phonons nothing is absorbed between the two.", "The transition across r²SCAN's least direct gap, at a point near k = (0.41, 0.54, 0.01), is weak: its Kane energy 2|p|²/m is 0.18 eV, as a mean over polarisations (0.29 along a, 0.11 along b and 0.14 along c). The first transition at that point whose mean Kane energy is 1 eV or more lies 0.50 eV higher.", "The polarisations' onsets lie close together: their spread, from where one reaches 1 per μm to where all do, is 0.01 eV.", "Up to 8 eV, the mean ε₂, smoothed by 0.1 eV, has peaks of 18 at 0.9 eV and 25 at 3.0 eV.", "Light of 589 nm lies above the direct gap, so the index there is the real part of a complex one, which we haven't tested and which can change fast with the wavelength. The mean index doesn't rise from 656 nm to 486, where it is 4.32 and 4.13, so it has no Abbe number.", "Sunlight (AM1.5G) offers 63.3 mA/cm² above the band gap of 0.58 eV, of which a film 500 nm thick on a mirror, with no reflection at its front, absorbs 60.9 by direct transitions. With only the radiative loss of a perfect absorber with that gap, a film's efficiency would be 17.5%.", "Spin–orbit coupling, which is left out, leaves little or no band gap, and may move the onsets too. A solar cell's efficiency could be far from this one.", "The remaining notes are on the crystal's structure and ground state.", "Spin–orbit coupling takes the ground state's density of states at the Fermi level from 0.00 to 0.03 per eV per atom."]}, "run_times": {"this_property": ["HSE06 single point with band energies (8 atoms, 75 k-points, bands at 7 k-points): 31 s on 16 vCPUs (AMD EPYC).", "HSE06 single point (8 atoms, 75 k-points): 23 s on 16 vCPUs (AMD EPYC).", "r²SCAN single point with independent-particle optics (8 atoms, 200 k-points, 100-point k-mesh for the optics, 86 bands, k·p interpolation between the k-points): 59 s on 4 vCPUs (AMD EPYC).", "r²SCAN single point with independent-particle optics (8 atoms, 200 k-points, 1 k-point for the optics, 11 empty bands): 24 s on 4 vCPUs (AMD EPYC).", "Together these used 20 vCPU-minutes."]}}